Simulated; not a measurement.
{"material": "amorphous ZrO₂", "defect": "Sb in place of Zr", "method": "These results are calculated by density functional theory, in the hybrid HSE06 unless a key names another functional. The film is modelled by 6 periodic cells, with no surface, which were chosen from 12 for a low energy and a wide gap. First the learned potential PET-MAD-S 1.6 quenched them from the melt at about 70 K/ps, with springs to keep hot anions from pairing. r²SCAN then aged each by keeping whichever of over 100 local disturbances lowered it, and r²SCAN+rVV10 relaxed it to zero stress. Plain r²SCAN then relaxed its atoms once more. Each site is a random Zr atom of a cell. The film only relaxes about the defect, and isn't melted or annealed with it, so an impurity that was there during growth may be bonded otherwise. Our plane-wave PAW DFT code relaxed each charge at fixed volume and spin, first in r²SCAN (500 eV) from distorted starts and from the neighbouring charges' structures, and then in HSE06 (450 eV) from the best of those, at Γ. Spin–orbit coupling and zero-point motion are left out. Charged cells have Kumagai and Oba's correction, and vertical levels that of Gake et al., both in our own code, with the film's dielectric constants from perturbation theory in r²SCAN, at Γ in one to three of its cells.", "known_error": "In our tests, mostly on vacancies, H and main-group guests in oxides and nitrides, a site's thermodynamic level in HSE06 moved by 0.05 eV in VASP at the same structures (root mean square), by 0.2 in a cell four times as large, and by 0.2 with 60% more starts, which moved a mean of six sites by 0.1. Most hardly moved, and a few by 1 eV or more. Those starts moved HSE06's vertical levels by 0.4 eV, and formation energies in both HSE06 and r²SCAN by 0.2, apart from two sites in Si₃N₄. Where we compared them, HSE06's gaps of such cells lay from about 1.5 eV under measured ones (SiO₂ and AlN) to about 1 over (Nb₂O₅), so whether a level near an edge is in a real film's gap isn't settled.", "check_against_measurements": "In HSE06, eleven vertical levels in amorphous oxides were 0.9 eV from measured absorption, photoemission and detrapping energies (root mean square), which misses our bar of 0.6, though an absorption also has the attraction that these leave out. The error in a change was 1.2 eV, against 2.1 for predicting none. HSE06's thermodynamic levels in two silicate glasses failed against redox potentials in melts: under 80% of pairs were in order, and changes were worse than predicting none. A melt compensates each charge and these cells don't, and the errors follow the defect's charge, by about 1 eV for each unit.", "definitions": "A level is the Fermi level at which two relaxed charges are equal in energy, whatever barrier lies between them. A vertical level keeps the atoms of its first charge, and has no attraction between electron and hole. Each method's edges are its own highest filled and lowest empty levels of the same cell with nothing added. They can be tail states, and they and the film's own traps can lie on the miscoordinated atoms that a fast quench leaves. U is the level at which a charge gains an electron less that at which it loses one. It is given only at sites where every carrier is on or beside the defect, and the spin on the Sb changes in both steps with no bond between anions made or broken, so its mean needn't be the difference of the mean levels. A carrier counts as spread if under about half of it lies in a sphere of 15 atoms' volume. So small a cell can't hold a shallow, hydrogen-like state. A state with no unpaired electron is spin-restricted. Each method has its own state of each charge, which is the lowest that it found, except that one with a spread carrier has to be 0.7 eV lower to count, and one with a carrier trapped elsewhere 0.5 eV. Charges that weren't tried can be lower, as the film itself can trap further carriers. A bond is any contact within 0.45 Å of the covalent radii's sum that no third atom bridges at over 80°. Formation energies have the Fermi level at the method's own valence edge, and exchange atoms with rhombohedral Sb and ω-Zr. They leave out what the glass itself gained, where undoing the defect shows a gain. If the Sb held all the change, its formal valence would be the charge plus 4.", "charges_tried": ["+1", "0", "−1"], "sites": 6, "levels": [{"charges": "+1/0", "above_valence_edge_in_hse06_ev": {"mean": 3.84, "standard_deviation": 0.21, "sites": 6}, "below_conduction_edge_in_hse06_ev": {"mean": 1.37, "standard_deviation": 0.33, "sites": 6}, "above_valence_edge_by_site_in_hse06_ev": [3.84, 3.5, 3.79, 4.14, 3.83, 3.94], "above_valence_edge_in_r2scan_ev": {"mean": 2.97, "standard_deviation": 0.25, "sites": 6}}, {"charges": "0/−1", "above_valence_edge_in_hse06_ev": {"mean": 2.61, "standard_deviation": 0.35, "sites": 6}, "below_conduction_edge_in_hse06_ev": {"mean": 2.6, "standard_deviation": 0.41, "sites": 6}, "above_valence_edge_by_site_in_hse06_ev": [2.51, 2.0, 2.73, 2.61, 2.76, 3.03], "above_valence_edge_in_r2scan_ev": {"mean": 1.86, "standard_deviation": 0.35, "sites": 6}}, {"charges": "+1/−1", "above_valence_edge_in_hse06_ev": {"mean": 3.22, "standard_deviation": 0.26, "sites": 6}, "below_conduction_edge_in_hse06_ev": {"mean": 1.99, "standard_deviation": 0.35, "sites": 6}, "above_valence_edge_by_site_in_hse06_ev": [3.17, 2.75, 3.26, 3.38, 3.29, 3.49], "above_valence_edge_in_r2scan_ev": {"mean": 2.41, "standard_deviation": 0.28, "sites": 6}}], "vertical_levels": [{"from_charge": "+1", "to_charge": "0", "above_valence_edge_in_hse06_ev": {"mean": 5.0, "standard_deviation": 0.1, "sites": 3}, "below_conduction_edge_in_hse06_ev": {"mean": 0.25, "standard_deviation": 0.2, "sites": 3}, "above_valence_edge_by_site_in_hse06_ev": [null, 4.89, 5.07, null, 5.04, null], "notes_on_hse06": ["At 3 of the 6 sites there is no value, as a carrier lay away from the defect, the orbital nearest the gap wasn't the defect's, the changed state wasn't found on it, or a calculation failed. The mean leaves such sites out."]}, {"from_charge": "0", "to_charge": "+1", "above_valence_edge_in_hse06_ev": {"mean": 1.96, "standard_deviation": 0.56, "sites": 6}, "below_conduction_edge_in_hse06_ev": {"mean": 3.25, "standard_deviation": 0.63, "sites": 6}, "above_valence_edge_by_site_in_hse06_ev": [1.91, 0.87, 2.2, 2.13, 2.22, 2.43]}, {"from_charge": "0", "to_charge": "−1", "above_valence_edge_in_hse06_ev": {"mean": 4.06, "standard_deviation": 0.42, "sites": 6}, "below_conduction_edge_in_hse06_ev": {"mean": 1.15, "standard_deviation": 0.51, "sites": 6}, "above_valence_edge_by_site_in_hse06_ev": [4.01, 3.23, 4.2, 4.33, 4.26, 4.32]}, {"from_charge": "−1", "to_charge": "0", "above_valence_edge_in_hse06_ev": {"mean": 1.11, "standard_deviation": 0.39, "sites": 6}, "below_conduction_edge_in_hse06_ev": {"mean": 4.1, "standard_deviation": 0.35, "sites": 6}, "above_valence_edge_by_site_in_hse06_ev": [1.1, 0.94, 1.18, 0.51, 1.19, 1.73]}], "u_by_charge_in_hse06_ev": {"0": {"mean": -1.23, "standard_deviation": 0.26, "sites": 6}}, "states_in_hse06": [{"charge": "+1", "sites_where_it_is_the_lowest_of_the_charges_tried_somewhere_in_the_gap": 6, "sites_by_unpaired_electrons": {"0": 6}, "bonds_of_the_added_Sb": {"O": {"mean_number": 6.0, "mean_length_angstrom": 1.99}}, "formation_energy_in_r2scan_ev": {"mean": 4.92, "standard_deviation": 0.33, "sites": 6}}, {"charge": "0", "sites_by_where_its_carriers_lie": {"on or beside the defect": 6}, "sites_where_it_is_the_lowest_of_the_charges_tried_somewhere_in_the_gap": 0, "sites_by_unpaired_electrons": {"1": 6}, "sites_by_element_with_most_spin": {"Sb": 6}, "spin_on_the_added_Sb_where_the_state_has_unpaired_electrons": {"mean": 0.33, "standard_deviation": 0.04, "sites": 6}, "bonds_of_the_added_Sb": {"O": {"mean_number": 5.7, "mean_length_angstrom": 2.09}}, "formation_energy_in_r2scan_ev": {"mean": 7.88, "standard_deviation": 0.22, "sites": 6}}, {"charge": "−1", "sites_by_where_its_carriers_lie": {"on or beside the defect": 6}, "sites_where_it_is_the_lowest_of_the_charges_tried_somewhere_in_the_gap": 6, "sites_by_unpaired_electrons": {"0": 6}, "bonds_of_the_added_Sb": {"O": {"mean_number": 4.7, "mean_length_angstrom": 2.14}, "Zr": {"mean_number": 0.2, "mean_length_angstrom": 3.04}}, "formation_energy_in_r2scan_ev": {"mean": 9.74, "standard_deviation": 0.53, "sites": 6}}], "film": {"cells": 6, "atoms_in_a_cell": {"O": 72, "Zr": 36}, "atoms_of_all_its_cells_by_number_of_bonds_in_r2scan": {"O": {"2": 12, "3": 262, "4": 156, "5": 2}, "Zr": {"5": 6, "6": 79, "7": 109, "8": 21, "9": 1}}, "density_in_r2scan_rvv10_g_per_cm3": 5.51, "static_dielectric_constant_in_r2scan": 21.55, "electronic_dielectric_constant_in_r2scan": 4.72, "gap_in_hse06_ev": 5.21, "gap_in_r2scan_ev": 4.05, "cells_found_to_trap_one_hole_stably_with_nothing_added_in_hse06": "6 of 6", "level_of_that_hole_above_valence_edge_in_hse06_ev": {"mean": 0.97, "standard_deviation": 0.06, "sites": 6}, "cells_found_to_trap_one_electron_stably_with_nothing_added_in_hse06": "6 of 6", "level_of_that_electron_above_valence_edge_in_hse06_ev": {"mean": 4.61, "standard_deviation": 0.12, "sites": 6}}, "run_times": ["a batch of r²SCAN relaxations in our DFT code, 75 runs (108 atoms): 10 to 484 s each on 16 vCPUs (AMD EPYC).", "a batch of HSE06 relaxations in our DFT code, 31 runs (108 atoms): 32 to 304 s each on 16 vCPUs (AMD EPYC).", "a batch of HSE06 single points in our DFT code, 6 runs (108 atoms): 132 to 296 s each on 16 vCPUs (AMD EPYC)."]}